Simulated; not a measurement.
{"formula": "CsScAmSe5", "space_group": "Cmcm", "property": "relaxed structure and formation energy", "method": {"name": "r²SCAN+rVV10", "program": "dft", "known_error": "On compounds of Pa to Cm in our tests, with or without rVV10, it missed over 50 measured formation enthalpies by 0.07 to 0.08 eV per atom and 147 volumes by 2.2% on average."}, "notes": ["DFT took every step of the relaxation. No distortion of lower symmetry was looked for, except any that an order of spins or orbitals brings, so the crystal may be unstable against one.", "The values with spin–orbit coupling rest on a further run, with no atom moved and the spins started along c. All the others leave it out. With Pa to Cm we haven't tested the coupling's effect on the formation energy against measurement, and it can differ much between functionals and between programs.", "The hull is built from a list of measured and predicted phases of these elements, in the same method. Most of those were relaxed by a learned potential and then loosely by DFT, which in a few left the potential's cell as it was.", "In our tests the cohesive energies of 22 transition metals missed by 0.4 eV per atom on average, and a compound carries its elements' errors in proportion.", "In our tests the cohesive energies of Th to Cm missed by up to 1 eV per atom.", "The density takes Am's mass number as 243.", "The states at the Fermi level are averaged over about 0.1 eV.", "A label such as Se1 counts that element's sites, in the structure's order.", "Our list of phases has no other structure of this formula, so none was compared.", "Nearly all the compounds of Am from which the hull is built are copies of like elements' compounds, so a missing competing phase is likelier than usual.", "A partly filled 5f shell has several states in r²SCAN, and a calculation can end in one that is up to 0.1 eV per atom above the lowest, with another gap and another ranking of the magnetic orders. In our tests against measurement, r²SCAN bound trivalent americium too weakly, by about 0.8 eV for each Am atom, and tetravalent by 0.4. So it can make americium divalent where it really isn't.", "The moments on americium are the spins alone, without the orbital moment. In trivalent americium, the usual kind, the orbital moment cancels the spin, so americium may really have no moment.", "Americium has no stable isotope, so this crystal is radioactive.", "r²SCAN puts the filled 5f levels of americium too high and the empty ones too low, which can close a gap.", "r²SCAN+rVV10 can give a metal moments that are too large, or that the real one lacks, and can choose the wrong order."], "caution": "Some of these results are doubtful; see the notes after them.", "values": {"formation_energy_eV_per_atom": -1.507, "energy_above_hull_meV_per_atom": 44, "cohesive_energy_eV_per_atom": 4.15, "band_gap_eV": 0.0, "states_at_fermi_level_per_eV_per_atom": 0.33, "unenhanced_sommerfeld_coefficient_mJ_per_K2_per_mol_of_atoms": 0.78, "density_g_per_cm3": 5.91, "volume_Å3_per_atom": 28.63, "magnetic_order": "antiferromagnetic", "kind_of_order_is_decided_in_this_method": false, "net_moment_μB_per_formula_unit": 0.0, "formation_energy_with_spin_orbit_eV_per_atom": -1.524, "band_gap_with_spin_orbit_eV": 0.0, "states_at_fermi_level_with_spin_orbit_per_eV_per_atom": 0.46, "dimensions_of_bonding": 3, "is_polar": false, "nearest_neighbours_Å": {"Se–Se": 2.33, "Sc–Se": 2.68, "Am–Se": 2.89, "Cs–Se": 3.6}, "neighbours": {"Cs": "11 Se (9 at 3.60 to 3.75 and 2 at 4.25 Å) and 2 Cs at 4.02 Å", "Sc": "6 Se (2 at 2.68 and 4 at 2.73 Å) [ScSe₆ octahedron, angles 85 to 95°]", "Am": "8 Se (2 at 2.89, 2 at 2.92 and 4 at 2.99 Å)", "Se1": "2 Sc at 2.68 Å, 2 Am at 2.92 Å and 1 Cs at 3.73 Å", "Se2": "1 Se at 2.33 Å, 2 Am at 2.99 Å and 3 Cs (2 at 3.75 and 1 at 4.25 Å)", "Se3": "2 Sc at 2.73 Å, 1 Am at 2.89 Å and 2 Cs at 3.60 Å"}, "lowest_mixture_of_other_formulas": [{"formula": "AmSe2", "space_group": "P2_1/c", "share_of_atoms": 0.375, "formation_energy_eV_per_atom": -1.591, "structure_is_by_analogy": true}, {"formula": "CsSc3Se5", "space_group": "Pnma", "share_of_atoms": 0.375, "formation_energy_eV_per_atom": -1.97, "structure_is_by_analogy": true}, {"formula": "Cs2Se5", "space_group": "P2_12_12_1", "share_of_atoms": 0.146, "formation_energy_eV_per_atom": -0.75, "structure_is_from": "the Materials Project"}, {"formula": "Cs2Se3", "space_group": "Cmc2_1", "share_of_atoms": 0.104, "formation_energy_eV_per_atom": -1.013, "structure_is_from": "the Materials Project"}], "energy_above_that_mixture_meV_per_atom": 44}, "structure": {"cell": {"a": 4.019, "b": 21.352, "c": 10.677}, "sites": [["Cs", "4c", 0, 0.1624, 0.25], ["Sc", "4a", 0, 0, 0], ["Am", "4c", 0, 0.3884, 0.25], ["Se", "4c", 0, 0.9879, 0.25], ["Se", "8f", 0, 0.1998, 0.6408], ["Se", "8f", 0, 0.4141, 0.516]], "relaxed_in": "r²SCAN+rVV10", "before_relaxation": {"source": "a guess, made by putting other elements into another crystal's structure, with its cell estimated from like compounds, by learned potentials and a fit to DFT's volumes", "space_group": "Cmcm", "cell": {"a": 4.025, "b": 21.673, "c": 10.746}, "sites": [["Cs", "4c", 0, 0.1631, 0.25], ["Sc", "4a", 0, 0, 0], ["Am", "4c", 0, 0.3866, 0.25], ["Se", "4c", 0, 0.9829, 0.25], ["Se", "8f", 0, 0.1973, 0.6409], ["Se", "8f", 0, 0.4161, 0.5147]]}}, "notes_on_the_results": {"notes": ["Through its 6 Se, Sc shares edges with 2 Sc and 4 Am, and corners with 2 Sc (Sc–Se–Sc 169°). Through its 8 Se, Am shares faces with 2 Am, and edges with 4 Sc. That count leaves out Cs.", "The formation energy is relative to bcc Cs, hcp Sc (ferromagnetic in r²SCAN+rVV10, unlike the real metal; the moments lower that metal by about 40 meV per Sc atom), double hcp Am (antiferromagnetic in r²SCAN+rVV10, unlike the real metal) and trigonal Se.", "The relaxed crystal is itself among the listed phases, one built by analogy with a form of CsScUSe₅.", "The magnetic order is undecided, since the lowest states are too close to rank with confidence."]}, "run_times": {"relaxation_and_ground_state": ["r²SCAN+rVV10 single point (16 atoms, 24 k-points, spin-polarised): 2.4 min on 4 vCPUs (Intel Xeon).", "r²SCAN+rVV10 single point, 13 runs (spin-polarised): from 52 s (32 atoms, 72 k-points, light settings) to 9.2 min (64 atoms, 40 k-points, light settings) on 16 vCPUs, summing to 38 min.", "r²SCAN+rVV10 relaxation (16 atoms, 80 k-points, spin-polarised, 7 steps): 8.6 min on 16 vCPUs (Intel Xeon).", "r²SCAN+rVV10 single point with band energies (32 atoms, 96 k-points, bands at 72 k-points, spin-polarised): 7.3 min on 16 vCPUs (Intel Xeon).", "r²SCAN+rVV10 single point with density of states (32 atoms, 24 k-points, 192-point k-mesh for the density of states, spin-polarised): 3.0 min on 16 vCPUs (Intel Xeon).", "r²SCAN+rVV10+SOC single point with density of states (32 atoms, 24 k-points, 192-point k-mesh for the density of states): 25 min on 16 vCPUs (AMD EPYC).", "Together these used 22 vCPU-hours."]}}